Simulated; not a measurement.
{"formula": "La3Ta2N5S2", "space_group": "I4/mmm", "property": "elastic stiffness", "method": {"name": "r²SCAN, from the stresses under small strains with the atoms relaxed, at 0 K", "program": "dft", "known_error": "In our tests of r²SCAN on semiconductors and insulators without moments, the bulk modulus was typically 6% from the measured one (167 crystals), and the shear modulus 4%, mostly too high (57)."}, "notes": ["The values leave out spin–orbit coupling."], "caution": "Some of these results are doubtful; see the notes after them.", "structure": {"cell": {"a": 4.097, "c": 23.23}, "sites": [["La", "2a", 0, 0, 0], ["La", "4e", 0, 0, 0.1664], ["Ta", "4e", 0, 0, 0.416], ["N", "2b", 0, 0, 0.5], ["N", "8g", 0, 0.5, 0.0921], ["S", "4e", 0, 0, 0.298]], "relaxed_in": "r²SCAN", "starting_structure": "a calculated one from the Alexandria database"}, "values": {"bulk_modulus_GPa": null, "shear_modulus_GPa": null, "young_modulus_GPa": null, "poisson_ratio": null, "elastically_stable": null, "elastic_constants_GPa": null, "density_g_per_cm3": 7.77}, "ground_state": {"method": "r²SCAN", "program": "dft", "energy_above_hull_meV_per_atom": 0, "magnetic_order": "none"}, "notes_on_the_results": {"notes": ["Two cells with opposite strains lie on average 0.16 meV per atom lower than they would if their stress were linear in the strain, so the stresses give no reliable elastic constants. That happens where the structure is a shallow saddle at 0 K, so that a small strain of either sign tips its atoms off their places.", "A linear fit to the stresses all the same gives, in GPa, C₁₁ = 285, C₁₂ = 145, C₁₃ = 78.6, C₃₃ = 203, C₄₄ = 66.7, C₆₆ = 128 (atoms relaxed under strains of about 1%, x along a and y in the plane of a and b). Hill's mean of those gives a bulk modulus of 148 GPa and a shear modulus of 80.8 GPa. These numbers may be far off, and don't count as results.", "The remaining notes are on the crystal's structure and ground state.", "At its size, the gap in r²SCAN is typically 20 to 40% too narrow, by our tests, and can be under half the real one."]}, "run_times": {"this_property": ["r²SCAN relaxation in a fixed cell for the elastic constants, 5 runs (12 atoms, 256 k-points): from 8 s (2 steps) to 43 s (10 steps) on 16 vCPUs (AMD EPYC), summing to 2.1 min.", "r²SCAN single point for the elastic constants (12 atoms, 256 k-points): 12 s on 4 vCPUs (AMD EPYC).", "Together these used 34 vCPU-minutes."]}}